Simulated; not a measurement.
{"formula": "C14H8N6Ni2", "space_group": "C2/c", "property": "refractive index and optical absorption", "method": {"name": "r²SCAN+rVV10 by independent particles, moved to HSE06's gap, without excitons, local fields, phonons or spin–orbit coupling", "program": "dft", "known_error": "We have no test on magnets, and in our tests on 54 other crystals with direct gaps over 1.2 eV, it missed the refractive index measured below the gap by 3% on average."}, "notes": ["In a magnet one shift for all transitions is crude, and those within an ion's own shell, which colour many such crystals, are missing. Local fields would lower the index and the absorption most for light polarised perpendicular to its layers. In our tests on four layered semiconductors, that index less the one within the layers was 0.2 to 0.6 too high, so a large birefringence may be half the real one, and a small one many times too small or of the wrong sign.", "HSE06 can open a false gap in a magnetic chalcogenide, pnictide or intermetallic compound of V, Cr, Fe, Co or Ni that is really a metal, or make a real gap far too wide: in one of our tests three times the measured one.", "The onsets share the error of HSE06's gap. In our tests on 44 magnetic insulators of 3d metals, HSE06 missed the measured gap, mostly an edge of absorption, by 0.7 eV on average, and was usually too wide.", "Coordinates of k are in the reciprocal axes of the conventional cell.", "The remaining notes are on the crystal's structure and ground state.", "Without a U, the gap in r²SCAN+rVV10 of a compound with moments on an open d shell can be several times too narrow.", "r²SCAN+rVV10 can choose the wrong magnetic order, or give one to a crystal that really has none."], "caution": "The crystal's structure or ground state is in some doubt; see the notes after the results.", "structure": {"cell": {"a": 6.464, "b": 16.583, "c": 11.714, "beta": 91.54}, "sites": [["Ni", "4a", 0, 0, 0], ["Ni", "4e", 0, 0.3689, 0.25], ["C", "8f", 0.0458, 0.2919, 0.9006], ["C", "8f", 0.0949, 0.1977, 0.217], ["C", "8f", 0.1235, 0.3676, 0.8758], ["C", "8f", 0.1545, 0.2245, 0.8658], ["C", "8f", 0.1807, 0.0737, 0.5643], ["C", "8f", 0.1951, 0.1272, 0.1844], ["C", "8f", 0.1951, 0.0281, 0.8963], ["N", "8f", 0.169, 0.2711, 0.1902], ["N", "8f", 0.1818, 0.4494, 0.1668], ["N", "8f", 0.2044, 0.3829, 0.3887], ["H", "8f", 0.0435, 0.4218, 0.9011], ["H", "8f", 0.0959, 0.2845, 0.5535], ["H", "8f", 0.0987, 0.1647, 0.8834], ["H", "8f", 0.1357, 0.0688, 0.208]], "relaxed_in": "r²SCAN+rVV10", "starting_structure": "a measured one from the Crystallography Open Database"}, "values": {"refractive_index_at_long_wavelengths": 1.89, "electronic_permittivity": 3.56, "refractive_index_at_589_nm": 1.95, "refractive_index_at_589_nm_by_polarisation": {"at 31° from c": 1.72, "along b": 1.96, "at 29° from a": 2.14}, "birefringence_at_long_wavelengths": 0.378, "birefringence_at_589_nm": 0.427, "abbe_number": 20, "onset_of_direct_absorption_at_1_per_μm_eV": 3.92, "onset_above_band_gap_eV": 0.06, "onset_of_direct_absorption_at_10_per_μm_eV": 4.17, "direct_absorption_at_589_nm_per_μm": 0, "efficiency_of_an_ideal_solar_cell_0.5_μm_thick_by_direct_absorption_percent": 0.1}, "ground_state": {"method": "r²SCAN+rVV10", "program": "dft", "energy_above_hull_meV_per_atom": 227, "magnetic_order": "ferromagnetic", "kind_of_order_is_decided_in_this_method": false}, "notes_on_the_results": {"notes": ["Every transition is moved up by 1.26 eV, which makes the least direct gap 3.90 eV, as in HSE06. The band gap in HSE06 is 3.86 eV, and without a phonon or the flip of a spin nothing is absorbed between the two.", "The transition across r²SCAN+rVV10's least direct gap, at a point near k = (0.47, 0, 0.42), is weak: its Kane energy 2|p|²/m is 0.07 eV, as a mean over polarisations. The first transition at that point whose mean Kane energy is 1 eV or more lies 0.82 eV higher.", "Some polarisation reaches 1 per μm at 3.90 eV, and at 4.16 eV all of them do, a spread of 0.26 eV. The first polarisation lies at 38° from c and the last at 28° from a, 79° apart.", "Up to 11 eV, the mean ε₂, smoothed by 0.1 eV, has peaks of 6.0 at 4.9 eV, 2.7 at 6.1 eV, 3.3 at 7.2 eV and 3.4 at 8.6 eV.", "The remaining notes are on the crystal's structure and ground state.", "The magnetic order is undecided, since the lowest states are too close to rank with confidence."]}, "run_times": {"this_property": ["HSE06 single point with band energies (60 atoms, 12 k-points, bands at 6 k-points, spin-polarised): 85 s on 16 vCPUs (AMD EPYC).", "r²SCAN+rVV10 single point with independent-particle optics (60 atoms, 72 k-points, 36-point k-mesh for the optics, 301 bands, k·p interpolation between the k-points, spin-polarised): 2.1 min on 16 vCPUs (AMD EPYC).", "r²SCAN+rVV10 single point with independent-particle optics (60 atoms, 72 k-points, 1 k-point for the optics, 105 empty bands, spin-polarised): 2.0 min on 16 vCPUs (AMD EPYC).", "Together these used 89 vCPU-minutes."]}}